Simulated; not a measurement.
{"formula": "Nd2W2O9", "space_group": "P2_1/c", "property": "orbital make-up of the electronic states", "method": {"name": "r²SCAN, with Löwdin's projections of the states", "program": "our DFT code", "known_error": "In our tests on 61 crystals, our DFT code and VASP agreed within 0.05 eV on a centre and 1 point on a share nine times in ten, but another choice of orbitals often changes a share by 10 to 60% of itself, and typically moves a centre by 0.1 eV, or by 0.3 for an early metal's d and 0.7 for a metal's p."}, "notes": ["Our DFT code projects the states on free atoms' orbitals, made orthogonal by Löwdin's method, and our own script averages over energy, so counts and shares are approximate.", "A shell's centre is the mean energy of the middle 80% of its filled states, over all its element's atoms, and its marks are the means around their 10% and 90% points. Its count includes its share of the bonds, so a formally empty shell has one too.", "What a shell has below the lowest energy that is counted, as in the 2s bands of N, O and F, is left out, so its count can be short.", "Energies are from the valence-band top, and states are counted down to −12 eV. A shell may have gaps between its marks, so its centre is a mean and needn't be a level. Weight in a distant band can pull a mark far out, and the centre too.", "The shares of the highest filled and the lowest empty state are means over any states that are degenerate with them. Those within 0.3 eV can differ, since a flatter band nearby can outweigh that state.", "The rest of the states lies in shells that aren't named, such as most elements' outer s, or in no orbital, as between the atoms. Most metals' empty p shells aren't projected on, so their neighbours' counts and shares take in part of that weight.", "The d shell of Nd is wide enough to take in part of the neighbours' states, so its weight in the filled states can be too high.", "These states are calculated without spin–orbit coupling, which would split W 5d.", "The remaining notes are on the crystal's structure and ground state.", "Nd is calculated as trivalent, with its 4f electrons held in the core, so their moment and levels are left out. Its PAW file is pslibrary's, regenerated with an added f projector that was set by agreement with VASP.", "The gap in r²SCAN is usually too narrow, but the 4f levels that are left out, above all Pr's and Tb's, can really lie inside a wide gap, and make the real one narrower still.", "The ground state's values with spin–orbit coupling are our DFT code's without it, plus the changes that VASP finds in r²SCAN, since our DFT code can't add it with our PAW files that hold 4f electrons in the core."], "structure": {"cell": {"a": 7.654, "b": 9.885, "c": 9.273, "beta": 107.41}, "sites": [["Nd", "4e", 0.2172, 0.046, 0.4277], ["Nd", "4e", 0.2723, 0.0539, 0.8456], ["W", "4e", 0.0751, 0.7251, 0.4638], ["W", "4e", 0.4295, 0.7472, 0.263], ["O", "4e", 0.0065, 0.0964, 0.1769], ["O", "4e", 0.0532, 0.1059, 0.6068], ["O", "4e", 0.0884, 0.2093, 0.9286], ["O", "4e", 0.2381, 0.6349, 0.1419], ["O", "4e", 0.2412, 0.6893, 0.8609], ["O", "4e", 0.2705, 0.6226, 0.5776], ["O", "4e", 0.4004, 0.2178, 0.3374], ["O", "4e", 0.4544, 0.0911, 0.658], ["O", "4e", 0.4887, 0.1203, 0.0947]], "relaxed_in": "r²SCAN", "starting_structure": "a measured one from the Crystallography Open Database"}, "values": {"filled_shells": {"Nd 5d": {"electrons_per_atom": 1.1, "centre_eV": -2.93, "lower_mark_eV": -5.0, "upper_mark_eV": -1.0}, "W 5d": {"electrons_per_atom": 3.0, "centre_eV": -4.18, "lower_mark_eV": -5.2, "upper_mark_eV": -2.4}, "O 2p": {"electrons_per_atom": 4.8, "centre_eV": -2.27, "lower_mark_eV": -4.8, "upper_mark_eV": -0.5}}, "shares_within_0.3_eV_of_the_valence_band_top_percent": {"O 2p": 96, "Nd 5d": 2, "W 5d": 1, "the rest": 2}, "shares_within_0.3_eV_of_the_conduction_band_bottom_percent": {"W 5d": 63, "O 2p": 25, "Nd 5d": 9, "the rest": 4}, "shares_of_the_highest_filled_state_percent": {"O 2p": 96, "Nd 5d": 1, "W 5d": 1, "the rest": 1}, "shares_of_the_lowest_empty_state_percent": {"W 5d": 66, "O 2p": 21, "Nd 5d": 9, "the rest": 3}}, "ground_state": {"method": "r²SCAN", "program": "our DFT code", "energy_above_hull_meV_per_atom": 0, "magnetic_order_without_4f_moments": "none"}, "run_times": {"this_property": ["Our DFT code, r²SCAN single point with density of states (52 atoms, 36 k-points, 336-point k-mesh for the density of states): 5.4 min on 16 vCPUs (AMD EPYC)."]}}